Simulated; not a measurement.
{"formula": "CsZnBP2O8", "space_group": "P-1", "property": "phonon spectrum", "method": {"name": "harmonic phonons by finite displacements in r²SCAN", "program": "The DFT code for the forces and phonopy 4.13 for the interpolation, with our own scripts for the force constants and sums", "known_error": "In our tests of r²SCAN on insulators without moments, the highest optical frequency at Γ, without any longitudinal shift, was typically 1.3% from the measured one (91 crystals) and the entropy at 298 K 1.2% (62), with nine in ten within about 6 and 4%, but one soft polar mode was 30% too low."}, "notes": ["The force constants are from frozen waves at 8 distinct wavevectors, on a superlattice that is at least 15 Å across.", "The LO–TO splitting is from Born charges and ε∞ found by perturbation theory with r²SCAN.", "The optical frequencies at Γ are without the shift of the longitudinal modes.", "The sums over the modes are given whether or not the crystal survives to each temperature, and leave out anharmonicity and thermal expansion.", "An instability between the calculated wavevectors could be missed, as could a weak one to a uniform strain.", "The Debye temperature is that of a Debye spectrum with the same mean frequency, and can lie far from the usual one, which rests on the sound waves.", "The dispersion's lines are in the reciprocal axes of the conventional cell, and run from Γ up to the wave that doubles the primitive cell. A point with * is interpolated, which is least sure for the lowest branches, and can make a real mode imaginary. At ζ = 0 the longitudinal modes have their shift for that direction.", "Wavevectors q are in the reciprocal axes of the conventional cell.", "The remaining notes are on the crystal's structure and ground state.", "The gap in r²SCAN is typically 20 to 30% too narrow, by our tests."], "structure": {"cell": {"a": 7.53, "b": 7.903, "c": 8.032, "alpha": 117.93, "beta": 102.84, "gamma": 104.64}, "sites": [["Cs", "2i", 0.2377, 0.3494, 0.0939], ["Zn", "2i", 0.2965, 0.7077, 0.7572], ["B", "2i", 0.2028, 0.9342, 0.4336], ["P", "2i", 0.0567, 0.2279, 0.4346], ["P", "2i", 0.4601, 0.901, 0.2277], ["O", "2i", 0.0475, 0.7602, 0.4147], ["O", "2i", 0.0851, 0.8029, 0.7555], ["O", "2i", 0.1019, 0.0297, 0.3499], ["O", "2i", 0.2476, 0.426, 0.5492], ["O", "2i", 0.2979, 0.8302, 0.3011], ["O", "2i", 0.3428, 0.0917, 0.6469], ["O", "2i", 0.399, 0.7203, 0.0086], ["O", "2i", 0.4867, 0.1108, 0.2576]], "relaxed_in": "r²SCAN", "starting_structure": "a measured one from the Crystallography Open Database"}, "values": {"has_imaginary_modes": false, "highest_frequency_cm-1": 1233, "optical_frequencies_at_gamma_cm-1": [40, 48, 51, 57, 64, 72, 80, 93, 111, 115, 120, 129, 132, 141, 144, 159, 167, 172, 185, 219, 234, 244, 247, 273, 280, 296, 324, 331, 346, 363, 375, 396, 398, 417, 434, 446, 455, 478, 491, 506, 508, 527, 529, 548, 562, 574, 574, 594, 596, 611, 618, 670, 700, 843, 848, 885, 926, 939, 968, 969, 972, 1003, 1026, 1030, 1045, 1066, 1094, 1109, 1114, 1121, 1134, 1135, 1183, 1186, 1194], "highest_longitudinal_frequency_at_gamma_cm-1": 1231, "frequencies_at_zone_boundary_cm-1": {"q = (0, 1/2, 0)": [29, 38, 41, 47, 52, 53, 59, 78, 80, 92, 96, 100, 102, 112, 130, 133, 140, 143, 157, 170, 173, 173, 221, 231, 239, 253, 275, 298, 302, 325, 328, 340, 361, 373, 399, 401, 420, 433, 447, 451, 478, 492, 504, 512, 528, 530, 544, 564, 578, 580, 593, 598, 614, 616, 670, 703, 846, 854, 892, 927, 943, 967, 970, 972, 1006, 1031, 1032, 1055, 1063, 1090, 1116, 1116, 1134, 1136, 1174, 1178, 1181, 1233], "q = (1/2, 1/2, 0)": [32, 37, 47, 52, 56, 58, 60, 78, 80, 87, 98, 100, 103, 120, 136, 137, 145, 151, 159, 166, 168, 179, 196, 225, 228, 245, 269, 287, 315, 316, 329, 359, 361, 387, 387, 400, 411, 418, 464, 472, 481, 486, 499, 520, 531, 535, 552, 557, 560, 571, 586, 598, 637, 654, 661, 674, 855, 877, 896, 900, 925, 971, 982, 992, 1006, 1014, 1042, 1082, 1086, 1095, 1105, 1120, 1124, 1130, 1136, 1189, 1190, 1213], "q = (1/2, 0, 0)": [33, 39, 51, 51, 60, 61, 74, 75, 82, 84, 94, 95, 116, 118, 129, 140, 143, 147, 155, 163, 176, 177, 210, 223, 228, 243, 278, 285, 307, 317, 325, 359, 364, 386, 387, 397, 417, 421, 464, 472, 480, 490, 508, 518, 532, 534, 547, 550, 562, 567, 588, 599, 640, 652, 667, 673, 848, 878, 897, 903, 927, 970, 982, 987, 1014, 1033, 1042, 1053, 1089, 1091, 1102, 1113, 1127, 1134, 1177, 1180, 1193, 1195], "q = (1/2, 1/2, 1/2)": [34, 38, 46, 48, 55, 56, 78, 78, 85, 92, 94, 104, 112, 116, 121, 127, 132, 146, 152, 164, 173, 173, 194, 230, 239, 249, 281, 282, 313, 319, 326, 360, 362, 385, 385, 402, 414, 419, 460, 473, 481, 489, 512, 518, 524, 527, 553, 556, 561, 571, 586, 594, 644, 652, 660, 672, 856, 878, 897, 901, 925, 970, 982, 988, 1010, 1011, 1053, 1054, 1089, 1090, 1099, 1125, 1128, 1136, 1167, 1175, 1194, 1202], "q = (0, 0, 1/2)": [35, 42, 47, 51, 54, 55, 62, 69, 82, 86, 95, 103, 106, 121, 122, 136, 142, 146, 161, 166, 172, 179, 217, 224, 250, 252, 274, 280, 304, 324, 329, 344, 359, 376, 394, 395, 419, 436, 447, 457, 477, 502, 506, 516, 525, 526, 548, 562, 573, 575, 596, 597, 615, 618, 666, 705, 843, 852, 890, 927, 939, 967, 969, 973, 1005, 1037, 1047, 1056, 1061, 1093, 1109, 1122, 1124, 1144, 1170, 1186, 1194, 1207], "q = (1/2, 0, 1/2)": [37, 37, 45, 49, 50, 64, 68, 73, 75, 101, 102, 107, 112, 119, 121, 130, 134, 144, 151, 153, 173, 177, 204, 231, 239, 244, 278, 286, 308, 320, 327, 359, 362, 387, 387, 397, 416, 418, 458, 472, 479, 494, 516, 518, 523, 529, 550, 551, 562, 568, 587, 596, 641, 656, 660, 673, 849, 883, 896, 897, 928, 970, 979, 989, 1013, 1014, 1044, 1085, 1091, 1098, 1099, 1117, 1125, 1131, 1140, 1186, 1189, 1203], "q = (0, 1/2, 1/2)": [39, 40, 48, 52, 53, 57, 77, 79, 82, 86, 91, 101, 102, 119, 119, 135, 137, 148, 150, 159, 173, 178, 214, 232, 244, 256, 272, 301, 306, 326, 330, 336, 356, 374, 397, 400, 420, 431, 446, 455, 481, 499, 502, 518, 525, 528, 545, 566, 578, 579, 594, 597, 615, 619, 670, 703, 850, 855, 886, 924, 941, 967, 970, 975, 1007, 1037, 1039, 1061, 1088, 1108, 1109, 1117, 1124, 1140, 1156, 1187, 1197, 1199]}, "dispersion_cm-1": {"(ζ, 0, 0)": {"ζ = 0": [0, 0, 0, 40, 51, 52, 57, 65, 77, 80, 93, 111, 115, 120, 129, 136, 141, 144, 159, 172, 176, 186, 219, 235, 244, 251, 273, 280, 297, 324, 331, 346, 363, 375, 396, 398, 419, 434, 446, 455, 478, 494, 506, 514, 529, 534, 548, 567, 574, 576, 596, 610, 618, 620, 670, 703, 843, 848, 885, 926, 952, 968, 969, 1003, 1011, 1030, 1044, 1050, 1066, 1094, 1109, 1121, 1124, 1135, 1169, 1186, 1186, 1205], "ζ = 1/4*": [22, 37, 41, 47, 49, 54, 60, 68, 76, 84, 97, 106, 113, 118, 131, 135, 144, 150, 158, 164, 173, 183, 214, 222, 241, 256, 271, 281, 300, 319, 330, 357, 361, 379, 389, 401, 414, 428, 456, 466, 477, 491, 503, 518, 532, 536, 547, 556, 569, 575, 587, 603, 628, 636, 670, 691, 845, 864, 882, 927, 935, 970, 973, 997, 1013, 1032, 1043, 1051, 1077, 1093, 1106, 1117, 1126, 1135, 1171, 1184, 1189, 1201], "ζ = 1/2": [33, 39, 51, 51, 60, 61, 74, 75, 82, 84, 94, 95, 116, 118, 129, 140, 143, 147, 155, 163, 176, 177, 210, 223, 228, 243, 278, 285, 307, 317, 325, 359, 364, 386, 387, 397, 417, 421, 464, 472, 480, 490, 508, 518, 532, 534, 547, 550, 562, 567, 588, 599, 640, 652, 667, 673, 848, 878, 897, 903, 927, 970, 982, 987, 1014, 1033, 1042, 1053, 1089, 1091, 1102, 1113, 1127, 1134, 1177, 1180, 1193, 1195]}, "(0, ζ, 0)": {"ζ = 0": [0, 0, 0, 40, 49, 51, 57, 72, 73, 80, 93, 111, 115, 119, 129, 138, 141, 144, 159, 172, 174, 189, 219, 235, 244, 254, 273, 280, 296, 324, 331, 346, 364, 375, 398, 407, 418, 434, 446, 455, 478, 492, 506, 509, 529, 530, 548, 563, 574, 575, 594, 596, 612, 618, 670, 703, 847, 848, 895, 926, 944, 968, 969, 973, 1003, 1029, 1030, 1055, 1066, 1094, 1109, 1117, 1121, 1135, 1177, 1186, 1189, 1232], "ζ = 1/4*": [16, 26, 38, 46, 52, 54, 56, 64, 75, 83, 98, 104, 112, 118, 124, 134, 141, 151, 159, 170, 174, 181, 219, 233, 240, 253, 274, 290, 299, 324, 329, 344, 362, 374, 398, 404, 419, 433, 446, 453, 478, 492, 504, 511, 528, 531, 546, 564, 576, 577, 594, 597, 613, 617, 670, 703, 845, 852, 893, 926, 944, 967, 970, 972, 1005, 1030, 1031, 1055, 1065, 1091, 1113, 1117, 1127, 1135, 1177, 1181, 1185, 1233], "ζ = 1/2": [29, 38, 41, 47, 52, 53, 59, 78, 80, 92, 96, 100, 102, 112, 130, 133, 140, 143, 157, 170, 173, 173, 221, 231, 239, 253, 275, 298, 302, 325, 328, 340, 361, 373, 399, 401, 420, 433, 447, 451, 478, 492, 504, 512, 528, 530, 544, 564, 578, 580, 593, 598, 614, 616, 670, 703, 846, 854, 892, 927, 943, 967, 970, 972, 1006, 1031, 1032, 1055, 1063, 1090, 1116, 1116, 1134, 1136, 1174, 1178, 1181, 1233]}, "(0, 0, ζ)": {"ζ = 0": [0, 0, 0, 40, 51, 56, 57, 66, 74, 80, 93, 111, 115, 119, 129, 137, 141, 151, 159, 171, 172, 187, 219, 243, 244, 247, 273, 280, 297, 324, 331, 346, 363, 375, 396, 398, 420, 436, 446, 455, 478, 496, 506, 514, 527, 529, 548, 562, 574, 575, 595, 596, 612, 618, 670, 704, 845, 848, 889, 926, 940, 968, 969, 973, 1003, 1030, 1037, 1066, 1076, 1094, 1109, 1117, 1121, 1135, 1182, 1186, 1194, 1208], "ζ = 1/4*": [25, 28, 42, 46, 53, 57, 63, 66, 74, 84, 95, 104, 107, 121, 128, 137, 140, 149, 160, 164, 177, 185, 216, 230, 250, 250, 274, 279, 301, 324, 330, 345, 361, 376, 395, 397, 420, 436, 447, 456, 477, 499, 506, 515, 525, 529, 548, 562, 573, 575, 596, 597, 613, 618, 669, 705, 844, 850, 890, 926, 940, 967, 969, 974, 1004, 1035, 1038, 1063, 1070, 1093, 1109, 1119, 1123, 1138, 1177, 1186, 1194, 1208], "ζ = 1/2": [35, 42, 47, 51, 54, 55, 62, 69, 82, 86, 95, 103, 106, 121, 122, 136, 142, 146, 161, 166, 172, 179, 217, 224, 250, 252, 274, 280, 304, 324, 329, 344, 359, 376, 394, 395, 419, 436, 447, 457, 477, 502, 506, 516, 525, 526, 548, 562, 573, 575, 596, 597, 615, 618, 666, 705, 843, 852, 890, 927, 939, 967, 969, 973, 1005, 1037, 1047, 1056, 1061, 1093, 1109, 1122, 1124, 1144, 1170, 1186, 1194, 1207]}}, "density_of_states": {"bin_width_cm-1": 100, "percent_of_modes": [14, 14, 8, 9, 9, 12, 5, 0, 4, 6, 8, 9, 1]}, "mean_frequency_cm-1": 517, "mean_frequency_by_element_cm-1": {"Cs": 52, "Zn": 190, "B": 836, "P": 651, "O": 543}, "debye_temperature_of_the_mean_frequency_K": 992, "widest_gap_cm-1": 137, "branch_groups": [{"branches": 33, "range_cm-1": [0, 364], "kinetic_energy_percent": {"O": 53, "Cs": 18, "Zn": 16, "P": 11}}, {"branches": 5, "range_cm-1": [373, 438], "kinetic_energy_percent": {"O": 85}}, {"branches": 18, "range_cm-1": [446, 705], "kinetic_energy_percent": {"O": 75, "P": 19}}, {"branches": 5, "range_cm-1": [842, 953], "kinetic_energy_percent": {"B": 53, "O": 40}}, {"branches": 17, "range_cm-1": [967, 1233], "kinetic_energy_percent": {"O": 62, "P": 26, "B": 12}}], "zero_point_energy_meV_per_atom": 96.2, "vibrational_free_energy_meV_per_atom": {"50 K": 96, "100 K": 93, "200 K": 83, "298 K": 67, "600 K": -12, "1000 K": -167}, "vibrational_entropy_J_per_K_mol_atoms": {"50 K": 2.6, "100 K": 6.4, "200 K": 12.9, "298 K": 18.4, "600 K": 31.3, "1000 K": 42.8}, "isochoric_heat_capacity_J_per_K_mol_atoms": {"50 K": 3.9, "100 K": 7.2, "200 K": 12.0, "298 K": 15.5, "600 K": 21.1, "1000 K": 23.3}, "isochoric_specific_heat_at_298_K_J_per_g_K": 0.506, "mean_on_site_force_constant_N_per_m": {"Cs": 26, "Zn": 201, "B": 490, "P": 1043, "O": 393}, "rms_displacement_along_one_axis_at_298_K_Å": {"Cs": 0.164, "Zn": 0.105, "B": 0.096, "P": 0.093, "O": 0.12}, "rms_displacement_along_one_axis_at_0_K_Å": {"Cs": 0.052, "Zn": 0.045, "B": 0.053, "P": 0.042, "O": 0.061}, "rms_displacement_by_axis_at_298_K_Å": {"Cs": {"a": 0.153, "b": 0.155, "c": 0.17}, "Zn": {"a": 0.108, "b": 0.105, "c": 0.099}, "B": {"a": 0.088, "b": 0.101, "c": 0.094}, "P": {"a": 0.09, "b": 0.094, "c": 0.087}, "O": {"a": 0.116, "b": 0.12, "c": 0.119}}}, "ground_state": {"method": "r²SCAN", "program": "dft", "energy_above_hull_meV_per_atom": 0, "magnetic_order": "none"}, "notes_on_the_results": {"notes": ["The zone's boundary is listed only where a wave doubles the cell. The softest mode there has 63% of its kinetic energy on Cs and 18% on O. Cs moves furthest."]}, "run_times": {"this_property": ["r²SCAN single point, 352 runs: from 9 s (26 atoms, 4×4×4 k-mesh) to 76 s (52 atoms, 32 k-points) on 16 vCPUs, summing to 2.2 h.", "r²SCAN DFPT permittivity and Born charges with their ground state (26 atoms, 3×3×3 k-mesh, further k-points of its own for the field's response): 21 s on 16 vCPUs (AMD EPYC).", "phonopy, phonon spectrum and thermal properties from given force constants (26 atoms): 15 s on 4 vCPUs (AMD EPYC).", "phonopy, phonon density of states from given force constants (26 atoms): 7 s on 4 vCPUs (AMD EPYC).", "phonopy, phonon dispersion from given force constants (26 atoms): 2 s on 4 vCPUs (AMD EPYC).", "Together these used 35 vCPU-hours."]}}